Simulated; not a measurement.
{"what": "Modifying a surface, as before an etch: OH replaced by F, on hydroxylated monoclinic ZrO₂(-111), with 4.5 bridging OH per nm²", "coverage": "4 exchanges in the cell, which is 3.0 per nm², or 4/3 for each (1×1) cell of the unreconstructed face", "series": "The coverage changes, through 1, 2, 4 and 6 in the cell.", "method": "Plane-wave PAW DFT in our DFT code, with a smooth cutoff centred on 570 eV, a Γ-centred 2×2 mesh, a dipole correction, and Gaussian smearing of 0.02 eV, extrapolated to zero. Slabs and gases were relaxed in r²SCAN+rVV10. RPBE, rev-vdW-DF2 and HSE06 are single points on the r²SCAN+rVV10 structures and lattice, and of those only rev-vdW-DF2 has dispersion. The cell keeps the untreated lattice, so a modified layer can be strained. Energies have no zero-point, thermal or spin–orbit terms, and none is a barrier. Each slab's energy had a search for lower electronic states, spin-polarised ones included (a lighter one in HSE06). Each gas is the lowest of a few shapes, in each functional's own lowest spin, which needn't be the measured ground state.", "starting_surface": "Zr₃₆H₁₂O₇₈, over 133.1 Å². The slab was cut from the bulk crystal, with 3 trilayers, of which the lowest is held. Water was split on it, at places that were sought with the learned potential PET-MAD and ranked in r²SCAN+rVV10. Its back has the same ending, which is held too. Every OH bridges two Zr, whereas half of those on the like face of HfO₂ are terminal, so the two differ in their sites as well as their cation.", "search": "Basin hopping with short anneals, on the learned potentials PET-MAD-XS and PET-MAD-S (1.6), which have no spin, tried 5,357 structures, with the added atoms on the surface, in its bonds and beneath it. The lowest structures on like materials and with other added elements were also tried here, first on a learned potential. The surface's own atoms could move, but none was added or lost beyond the exchange, which fixes only the net composition. A structure didn't count if a molecule had come off (but for a hydride that hydrogen bonds hold), if two like added atoms had bonded, if one lay among the held atoms, or if it stood over 6 Å above the starting top. DFT calculated 17 of them and relaxed 17, with PET-MAD-S choosing the optimiser's steps. The lowest in this cell needn't be the real surface's form, nor one that it can reach.", "known_errors": "This surface's values haven't been checked against measurements. On elemental metals, r²SCAN+rVV10 overbound 14 measured adatoms by a mean 12% of their bonds (0.41 eV), and RPBE erred by 5%. Against nine measured enthalpies of reactions among main-group gases, the bare electronic energies were off by a mean 2% (0.16 eV) in r²SCAN+rVV10, 8% in RPBE, 5% in rev-vdW-DF2 and 2% in HSE06. Against four of tungsten's fluorides, which also lack spin–orbit coupling, r²SCAN+rVV10 overbound by a mean 7% (0.9 eV). Removal energies haven't been checked against measurements, and aren't etch rates. They can jump by several eV between coverages, with how well the hole heals. Of about 1,600 whose remaining atoms another calculation also reached, a fifth were over 10% lower with the rest in its lowest known form. RPBE's removal energies can be far below the others'. In one test each on Si, TiN and HfO₂, relaxing the slabs in RPBE at its own volume raised them by 1, 5 and 19% (up to 0.65 eV), which closed under a fifth of that difference. A second search, twice as hard and from another seed, ended over 0.05 eV a cell above or below the first in 3 of 78 plain overlayers, and in 33 of 76 rebuilt layers. Those 33 differed by a median 3% of the mean reaction energy (0.04 eV), and four by over 10%. On the same structures and one k-point, VASP differed from our DFT code by a mean 0.7% in both 173 reaction energies (0.01 eV) and 100 removal energies (0.03 eV).", "lowest_structure_in_r²SCAN+rVV10": "The added atoms lie on the surface, and break none of its back bonds.", "reaction_energies_eV (negative is downhill)": [{"reaction": "OH(surface) + HF(g) → F(surface) + H₂O(g)", "mean_from_the_starting_surface": {"r²SCAN+rVV10": -0.53, "RPBE": -0.58, "rev-vdW-DF2": -0.49, "HSE06": -0.54}, "methods_on_its_sign": "they agree", "mean_from_2_to_4_in_the_cell": {"r²SCAN+rVV10": -0.5, "RPBE": -0.55, "rev-vdW-DF2": -0.46, "HSE06": -0.51}}, {"reaction": "OH(surface) + 1/2 F₂(g) → F(surface) + 1/2 O₂(g) + 1/2 H₂(g)", "mean_from_the_starting_surface": {"r²SCAN+rVV10": -0.86, "RPBE": -0.92, "rev-vdW-DF2": -0.77, "HSE06": -0.83}, "methods_on_its_sign": "they agree"}], "taking_off_an_atom": {"about": "The energy to take one atom of the surface into the gas, alone or with ligands from within 5 Å. PET-MAD-S ranked up to 12 unlike atoms that have enough within that reach, mostly with only their own and the nearest others, and DFT relaxed what the easiest of those left behind. That had no further search, so each value is an upper bound on its reaction's energy in this cell. A lone atom was taken from a modified site. Bonds and moves are net changes, since a like atom can drop into the hole. Only these products were tried.", "from_this_surface": [{"leaves_as": "ZrF₄(g)", "its_unpaired_electrons_in_r²SCAN+rVV10": 0, "energy_eV": {"r²SCAN+rVV10": 6.89, "RPBE": 2.92, "rev-vdW-DF2": 5.8, "HSE06": 5.26}, "methods_on_the_sign": "they agree", "bonds_cut": {"Zr–O": 6, "Zr–F": 5}, "its_ligands": "It had none of its 4 ligands, and took 4 from other atoms.", "atoms_tried": 3, "largest_move_of_the_rest_Å": 1.18}]}, "the_modified_layer": {"about": "All in r²SCAN+rVV10, as means over each group. For the surface's own atoms, two numbers are the values before and after the modification. Bonds are judged by distance. A back bond joins two of the starting surface's atoms, other than H and terminal groups, and counts as broken once it's 25% longer or another atom has gone into it. ICOHP (more negative for a stronger covalent bond, and not a bond energy) and the bond order ICOBI come from our DFT code's own, still provisional projection, and compare only between bonds of the same elements. Bader's charges are left out where their basins are in doubt. Löwdin's depend on the projection, and show only trends.", "added_atoms": [{"atoms": "3 F, bonded to 1 Zr", "height_over_those_Å": 1.58, "Bader_charge_e": -0.79, "Löwdin_charge_e": -0.53, "F–Zr": {"length_Å": 2.065, "ICOHP_eV": -4.48, "ICOBI": 0.52}}, {"atoms": "1 F, bonded to 2 Zr", "height_over_those_Å": 1.27, "Bader_charge_e": -0.77, "Löwdin_charge_e": -0.48, "F–Zr": {"length_Å": 2.153, "ICOHP_eV": -3.54, "ICOBI": 0.39}}], "lowest_and_highest_added_atom_over_the_starting_top_Å": [-0.79, -0.55], "mean_distance_to_the_nearest_like_added_atom_Å": {"F": 4.0}, "the_surface's_atoms": [{"atoms": "5 Zr, bonded to 1 F of the added atoms", "rise_Å": -0.04, "Bader_charge_e": [2.68, 2.7], "change_of_Löwdin_charge_e": 0.03, "back_bonds_an_atom": {"before": 7.0, "kept": 5.8, "lost_in_the_exchange": 1.2}, "kept_back_bonds": {"to": "O", "length_Å": [2.172, 2.171], "ICOHP_eV": [-3.94, -3.96], "ICOBI": [0.523, 0.528]}}], "broken_back_bonds_in_the_cell": 0}, "levels_eV": {"about": "The edges are the highest filled and lowest empty levels on the mesh, from the vacuum over the top face. The whole slab's are often states of its untreated back, so the upper half's take only levels with a third or more of their weight above about the starting slab's middle, and can jump by 1 eV or more as a level crosses that share. They are a thin slab's, which may be surface states, and aren't the bulk's ionisation energy or electron affinity.", "edges": {"r²SCAN+rVV10": {"before": {"whole_slab": [-6.5, -2.13], "upper_half": [-6.5, -2.13]}, "after": {"whole_slab": [-6.93, -2.52], "upper_half": [-7.0, -2.52]}}, "HSE06": {"before": {"whole_slab": [-7.2, -1.72], "upper_half": [-7.2, -1.72]}, "after": {"whole_slab": [-7.64, -2.13], "upper_half": [-7.73, -2.13]}}}, "rise_of_the_vacuum_level_over_the_held_atoms'_potential": {"r²SCAN+rVV10": 0.4, "RPBE": 0.4, "rev-vdW-DF2": 0.4, "HSE06": 0.41}}, "other_structures": {"others_that_r²SCAN+rVV10_relaxed_to_within_0.01_to_0.2_eV_a_cell": 6, "some_with_other_sites_or_bonds (which needn't be the next lowest)": [{"r²SCAN+rVV10_energy_above_this_one_eV_a_cell": 0.14, "added_atoms": "3 F bonded to 2 Zr; 1 F bonded to 1 Zr. Broken bonds of the surface's own: 0."}, {"r²SCAN+rVV10_energy_above_this_one_eV_a_cell": 0.18, "added_atoms": "2 F bonded to 1 Zr; 2 F bonded to 2 Zr. Broken bonds of the surface's own: 1. New ones: 1."}]}, "structure": {"about": "Relaxed in r²SCAN+rVV10, in Cartesian Å, and without its 79 deepest atoms.", "cell": [[11.97, 0.0, 0.0], [-4.981, 11.115, 0.0], [0.0, 0.0, 30.0]], "added": ["F 2.49 7.11 11.88", "F 8.13 3.40 11.87", "F -3.02 10.77 11.87", "F 0.42 2.62 11.64"], "others": ["H 1.01 9.44 12.48", "H 6.65 5.72 12.46", "O 1.08 10.03 11.71", "O 6.74 6.31 11.70", "O 4.05 9.19 11.08", "O -2.27 5.47 11.08", "O 3.37 1.78 11.07", "O 4.15 5.35 10.94", "O 9.81 1.65 10.93", "O -1.48 9.02 10.91", "O 0.20 5.29 10.82", "O 6.52 9.00 10.82", "O 5.83 1.60 10.82", "Zr -0.61 11.01 10.70", "Zr 5.07 7.32 10.69", "Zr -1.27 3.60 10.68", "Zr 5.26 10.77 10.38", "Zr 4.58 3.36 10.36", "Zr -1.06 7.05 10.35", "Zr -3.56 9.54 10.30", "Zr 2.08 5.85 10.29", "Zr 7.72 2.14 10.29", "Zr 2.23 9.19 10.07", "Zr 7.89 5.48 10.06", "Zr 1.57 1.78 10.05", "O 0.21 0.26 10.03", "O 0.87 7.66 9.96", "O 6.51 3.97 9.95", "O 8.14 0.10 9.71", "O -3.17 7.50 9.70", "O 2.48 3.81 9.70", "O 3.37 7.39 9.40", "O 9.02 3.68 9.40", "O -2.28 11.09 9.39", "O 0.51 10.39 9.17", "O 6.17 6.69 9.16", "O -0.17 2.97 9.15", "O 5.18 10.28 8.44", "O 4.49 2.85 8.43"]}, "run_times": ["r²SCAN+rVV10 relaxation of the starting surface in our DFT code, with other functionals' single points (126 atoms): 609 s on 16 vCPUs (AMD EPYC).", "r²SCAN+rVV10 relaxations of a gas in our DFT code, with other functionals' single points, 6 runs (2 to 5 atoms): 29 to 1,851 s each on 8 vCPUs (AMD EPYC, Intel Xeon).", "r²SCAN+rVV10 relaxations with the treatment undone, in our DFT code (126 atoms): 1,181 s on 16 vCPUs (AMD EPYC).", "HSE06 single points in our DFT code, from r²SCAN+rVV10's states, 2 runs (122 to 126 atoms): 54 to 75 s each on one H200.", "basin hopping on the learned potentials PET-MAD-XS and PET-MAD-S (1.6), 2 runs (122 atoms): 1,816 to 1,869 s each on 16 vCPUs (AMD EPYC).", "r²SCAN+rVV10 relaxations of a coverage's candidates in our DFT code, with other functionals' single points, 2 runs (122 atoms): 1,525 to 3,326 s each on 16 vCPUs (AMD EPYC, Intel Xeon).", "relaxations with a learned potential, and not DFT, 2 runs (122 atoms): 1 to 3 s each on one shared H100.", "r²SCAN+rVV10 relaxations of the surfaces that products leave behind, in our DFT code, with other functionals' single points (117 atoms): 1,741 s on 16 vCPUs (Intel Xeon)."]}